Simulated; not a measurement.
{"formula": "CaRhSn2", "space_group": "Cmcm", "property": "phonon-limited electrical resistivity", "method": {"name": "Harmonic phonons and their coupling to the electrons by linear response in r²SCAN, without spin–orbit coupling, and then the Boltzmann equation, whose result our own script scales to the converged plasma energy", "program": "dft", "known_error": "In our tests it gave 0.35 to 1.6 times the measured resistivities of 37 compounds, and typically 0.85 times."}, "notes": ["The mesh of phonons stands for a supercell 13 Å wide. The electrons' smearing of 0.4 eV, with which the phonons were calculated, can hide a weak charge-density wave. For the sums over the Fermi surface, the phonons and their coupling were interpolated onto a much denser mesh.", "The resistivity that is given without an axis is the inverse of the conductivity's mean over directions, the mean free path is a mean too, and the plasma energy a root mean square.", "In our tests on 20 superconductors, λ in r²SCAN was typically 1.5 times the value inferred from experiment."], "caution": "Some of these results are doubtful; see the notes after them.", "structure": {"cell": {"a": 4.374, "b": 10.904, "c": 7.451}, "sites": [["Ca", "4c", 0, 0.0665, 0.25], ["Rh", "4c", 0, 0.7905, 0.25], ["Sn", "8f", 0, 0.3545, 0.0476]], "relaxed_in": "r²SCAN", "starting_structure": "a calculated one from the Materials Project"}, "values": {"resistivity_300K_microohm_cm": 20, "resistivity_by_axis_300K_microohm_cm": {"a": 15, "b": 27, "c": 21}, "resistivity_rise_300K_percent_per_K": 0.35, "resistivity_77K_microohm_cm": 3.6, "resistivity_of_8nm_wire_along_best_of_three_axes_300K_microohm_cm": 30, "current_weighted_mean_free_path_300K_nm": 10, "drude_lifetime_300K_fs": 14, "electronic_thermal_conductivity_by_wiedemann_franz_300K_W_per_m_K": 38, "plasma_energy_eV": 4.2, "plasma_energy_by_axis_eV": {"a": 4.9, "b": 3.6, "c": 4.0}, "root_mean_square_fermi_speed_1e6_m_per_s": 0.65, "states_of_both_spins_at_fermi_level_per_eV_per_atom": 0.35, "electron_phonon_coupling_lambda": 0.29, "transport_electron_phonon_coupling": 0.3, "phonon_energy_below_which_half_of_the_transport_coupling_lies_meV": 13, "phonon_energy_below_which_half_of_the_resistivity_at_77K_lies_meV": 11}, "ground_state": {"method": "r²SCAN", "program": "dft", "energy_above_hull_meV_per_atom": 0, "magnetic_order": "none"}, "notes_on_the_results": {"notes": ["In μΩ cm, the resistivity is 1207 times the transport coupling, λ_tr, over the square of the plasma energy in eV, times 0.97 for how fully 300 K excites the phonons, and times 0.99 for the rest: the current favours the states that scatter least, and the bands change within kT of the Fermi level. The rise with temperature and the value at 77 K are by Ziman's formula, which at 77 K lay 10 to 80% above the full Boltzmann equation in our tests.", "The wire is a square one along a, the best of three directions at right angles, whose walls scatter every electron diffusely. Wires in other directions may differ: in our two tests on cubic metals, they gave up to 7% more in NiAl, and about twice as much in ReO₃.", "The mean free path isn't scaled to the converged plasma energy, and its convergence with the mesh for the Fermi surface wasn't checked. With an eighth of the points on the mesh for the Fermi surface, the resistivity comes out within 1%, and the wire's differs by under 1%. The full mesh's density of states is within 3% of the converged one. The phonons' own mesh wasn't refined. At q = (0, 0, 0.5), q = (0, 1, 0.5) and q = (0.5, 0.5, 0) in the reciprocal axes of the cell that is given, where a distortion would double the primitive cell, the phonons are merely interpolated, so an instability there could be missed."]}, "run_times": {"this_property": ["r²SCAN single point, 2 runs (8 atoms): 9 s (72 k-points) and 12 s (540 k-points) on 4 vCPUs.", "r²SCAN relaxation (8 atoms, 240 k-points, 2 steps): 12 s on 4 vCPUs (AMD EPYC 9R45).", "r²SCAN DFPT electron–phonon coupling with its ground state, Boltzmann resistivity and Eliashberg equations (8 atoms, 324 k-points, 12-point q-mesh, 2,592-point fine k- and q-mesh): 41 min on 60 vCPUs (Intel Xeon).", "Together these used 41 vCPU-hours."]}}